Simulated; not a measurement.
{"formula": "SrRhPtSn2", "space_group": "P4/nmm", "property": "orbital make-up of the electronic states", "method": {"name": "r²SCAN, with Löwdin's projections of the states", "program": "our DFT code", "known_error": "In our tests on 61 crystals, our DFT code and VASP agreed within 0.05 eV on a centre and 1 point on a share nine times in ten, but another choice of orbitals often changes a share by 10 to 60% of itself, and typically moves a centre by 0.1 eV, or by 0.3 for an early metal's d and 0.7 for a metal's p."}, "notes": ["Our DFT code projects the states on free atoms' orbitals, made orthogonal by Löwdin's method, and our own script averages over energy, so counts and shares are approximate.", "A shell's centre is the mean energy of the middle 80% of its filled states, over all its element's atoms, and its marks are the means around their 10% and 90% points. Its count includes its share of the bonds, so a formally empty shell has one too.", "Energies are from the Fermi level, and states are counted down to −12 eV, or −17 for Sn 5s and Sn 5p. A shell may have gaps between its marks, so its centre is a mean and needn't be a level. Weight in a distant band can pull a mark far out, and the centre too.", "Densities of states are of both spins, and are converged to about 5%, except beside narrow peaks and in dips. Those at the Fermi level are averaged over about 0.1 eV, so beside a steep edge they take in its tail.", "The rest of the states lies in shells that aren't named, such as most elements' outer s, or in no orbital, as between the atoms. Most metals' empty p shells aren't projected on, so their neighbours' counts and shares take in part of that weight.", "The empty d shell of Sr is projected on for the shares, and not for the counts.", "The d shell of Sr is wide enough to take in part of the neighbours' states, so its weight at the Fermi level can be too high.", "These states are calculated without spin–orbit coupling, which would split Pt 5d and Sn 5p."], "structure": {"origin_choice": 2, "cell": {"a": 4.527, "c": 11.015}, "sites": [["Sr", "2c", 0.25, 0.25, 0.2446], ["Rh", "2a", 0.75, 0.25, 0], ["Pt", "2c", 0.25, 0.25, 0.6339], ["Sn", "2b", 0.75, 0.25, 0.5], ["Sn", "2c", 0.25, 0.25, 0.8781]], "relaxed_in": "r²SCAN", "starting_structure": "a calculated one from the Open Quantum Materials Database"}, "values": {"filled_shells": {"Rh 4d": {"electrons_per_atom": 8.5, "centre_eV": -2.39, "lower_mark_eV": -3.9, "upper_mark_eV": -1.3}, "Pt 5d": {"electrons_per_atom": 9.2, "centre_eV": -3.54, "lower_mark_eV": -5.0, "upper_mark_eV": -2.0}, "Sn 5s": {"electrons_per_atom": 1.5, "centre_eV": -7.77, "lower_mark_eV": -9.8, "upper_mark_eV": -2.5}, "Sn 5p": {"electrons_per_atom": 2.9, "centre_eV": -3.21, "lower_mark_eV": -6.1, "upper_mark_eV": -0.6}}, "states_at_the_fermi_level_per_eV_per_atom": 0.4, "mean_states_per_eV_per_atom_in_ranges_from_the_fermi_level": {"−1.5 to 0 eV": 0.52, "−0.3 to 0 eV": 0.41, "0 to 0.3 eV": 0.4, "0 to 1.5 eV": 0.45}, "shares_at_the_fermi_level_percent": {"Sn 5p": 39, "Sr 4d": 20, "Rh 4d": 17, "Pt 5d": 12, "Sn 5s": 4, "the rest": 8}, "states_at_the_fermi_level_per_eV_per_atom_of_its_element": {"Sr 4d": 0.39, "Rh 4d": 0.34, "Pt 5d": 0.23, "Sn 5s": 0.038, "Sn 5p": 0.39}}, "ground_state": {"method": "r²SCAN", "program": "our DFT code", "energy_above_hull_meV_per_atom": 0, "magnetic_order": "none"}, "notes_on_the_results": {"notes": ["Within 1.5 eV of the Fermi level the density of states, per eV and atom and averaged over about 0.1 eV, is highest (0.99) at the lower end of that range. Within 1.5 eV of the Fermi level it is lowest (0.35) at the upper end of that range."]}, "run_times": {"this_property": ["Our DFT code, r²SCAN single point with density of states, 2 runs (10 atoms, 256 k-points, 1,350-point k-mesh for the density of states): 21 to 23 s each on 16 vCPUs (AMD EPYC).", "Of these, the runs added for the analysis of the shells (methods run: r²SCAN) used 6.1 vCPU-minutes.", "Of these, the runs added for the analysis of the Fermi level (methods run: r²SCAN) used 5.6 vCPU-minutes.", "A calculation may also rest on runs that weren't added for it."]}}